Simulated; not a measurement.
{"formula": "BaLaPdSe3", "space_group": "Cmcm", "property": "Bader charges", "method": {"name": "r²SCAN+rVV10, with Bader's analysis of the density", "program": "our DFT code", "known_error": "In our tests on over 100 crystals, our DFT code's and VASP's mean charges of an element differed by 0.01 e in the median, and by about 0.3 e at most, in perchlorates, where our DFT code's match a calculation with all the electrons."}, "notes": ["Sites are numbered by element in the order of the structure's list, and are given only where an element's atoms differ by 0.05 e or more.", "A Bader charge is not an oxidation state: in a salt it's usually smaller, and in an alloy it also counts how the atoms share the space.", "Our own script averages the atoms' charges, and gives any maximum of the density on a bond between two like atoms of a non-metal or metalloid to those atoms.", "Electrons between the atoms, as in an electride, count as an atom's unless the density has a maximum there."], "values": {"mean_charges_e": {"Ba": 1.44, "La": 1.79, "Pd": -0.11, "Se": -1.04}, "charges_of_unlike_sites_e": {"Se1": -0.92, "Se2": -1.1}, "mean_basin_volumes_Å3": {"Ba": 26.9, "La": 21.2, "Pd": 21.2, "Se": 32.1}}, "structure": {"cell": {"a": 4.237, "b": 14.162, "c": 11.045}, "sites": [["Ba", "4c", 0, 0.2513, 0.25], ["La", "4a", 0, 0, 0], ["Pd", "4c", 0, 0.5231, 0.25], ["Se", "4c", 0, 0.9245, 0.25], ["Se", "8f", 0, 0.3576, 0.5681]], "relaxed_in": "r²SCAN+rVV10", "starting_structure": "a calculated one from the Alexandria database"}, "ground_state": {"method": "r²SCAN+rVV10", "program": "our DFT code", "energy_above_hull_meV_per_atom": 75, "magnetic_order": "none"}, "run_times": {"this_property": ["Our DFT code, r²SCAN+rVV10 single point with Bader charges (12 atoms, 288 k-points): 21 s on 16 vCPUs (AMD EPYC)."]}}